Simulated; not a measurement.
{"formula": "Rb3Er(PO4)2", "space_group": "P-3m1", "property": "surface energy and band edges", "of": {"face": "(0 0 0 1)", "termination": "half a plane of Rb, with O at 0.71 Å beneath it as cut"}, "method": {"name": "r²SCAN on a slab, with HSE06 for the band edges that are marked so", "program": "our DFT code", "known_error": "In our tests on ten faces, ionisation energies were on average 0.4 eV off in HSE06 and 0.8 in r²SCAN, and up to 1.1 and 1.7 too low (MgO), and seven faces' affinities 0.3 and 0.4 eV off on average, and up to 0.9 and 1.2; the surface energy is untested."}, "notes": ["The cut leaves half of one plane on each side, and a face that ends in a whole plane can have very different values.", "The cut breaks 28.7 Rb–O (2.72 to 3.35 Å) bonds per nm², for the two new faces together.", "The band edges leave out the 4f levels of Er, which may really lie in the gap and set the ionisation energy or the affinity.", "The slab is bare and stoichiometric. A learned potential (PET-OMat) chose its cut and starting positions, from which r²SCAN relaxed it, with its middle held. A reconstruction may have been missed.", "The remaining notes are on the crystal's structure and ground state.", "Er is calculated as trivalent, with its 4f electrons held in the core, so their moment and levels are left out. Its PAW file is pslibrary's, regenerated with an added f projector that was set by agreement with VASP.", "The gap in r²SCAN is usually too narrow, but the 4f levels that are left out, above all Pr's and Tb's, can really lie inside a wide gap, and make the real one narrower still."], "structure": {"cell": {"a": 5.669, "c": 8.073}, "sites": [["Rb", "1a", 0, 0, 0], ["Rb", "2d", "1/3", "2/3", 0.2485], ["Er", "1b", 0, 0, 0.5], ["P", "2d", "1/3", "2/3", 0.7241], ["O", "2d", "1/3", "2/3", 0.9116], ["O", "6i", 0.1848, 0.8152, 0.6577]], "relaxed_in": "r²SCAN", "starting_structure": "a calculated one from the Open Quantum Materials Database", "slab": {"atoms": 84, "thickness_A": 24.2, "surface_cell": {"a": 5.67, "b": 9.82, "gamma": 90.0}}}, "values": {"surface_energy_J_per_m2": 0.34, "ionisation_energy_eV": 5.13, "electron_affinity_eV": -0.44, "ionisation_energy_hse06_eV": 5.95, "electron_affinity_hse06_eV": -0.6, "tensile_surface_stress_averaged_over_directions_N_per_m": 0.4, "outer_atoms_move_out_from_slab_middle_A": {"Rb": -0.36}}, "ground_state": {"method": "r²SCAN", "program": "our DFT code", "energy_above_hull_meV_per_atom": 0, "magnetic_order_without_4f_moments": "none"}, "notes_on_the_results": {"notes": ["The slab's lowest empty level lies 0.8 eV below the crystal's conduction band. It isn't counted as a state of the face, since it is bound by under 0.7 eV, if at all, and so probably spreads into the vacuum."]}, "run_times": {"this_property": ["The learned potential PET-OMat, first guess at the structure, which DFT may not use (14 atoms): 11 s on 4 vCPUs (AMD EPYC).", "The learned potential PET-OMat, screening and relaxations of candidate slabs, 3 runs (at most 128 atoms): from 5.9 min (1 face) to 15 min (12 faces) on 16 vCPUs (AMD EPYC), summing to 27 min.", "Our DFT code, r²SCAN relaxation in a fixed cell, 6 runs (cell with vacuum): from 24 s (56 atoms, 6 k-points, 8 steps) to 2.6 min (140 atoms, 4 k-points, 6 steps) on 16 vCPUs, summing to 5.9 min.", "Our DFT code, r²SCAN single point, 8 runs (cell with vacuum): from 13 s (42 atoms, 12 k-points) to 63 s (140 atoms, 6 k-points) on 16 vCPUs, summing to 3.9 min.", "Our DFT code, r²SCAN single point, 4 runs: from 19 s (14 atoms, 60 k-points) to 95 s (42 atoms, 6 k-points, cell with vacuum) on 4 vCPUs (Intel Xeon), summing to 3.1 min.", "Our DFT code, r²SCAN single point with band energies, 3 runs (cell with vacuum): from 69 s (70 atoms, 12 k-points, bands at 22 k-points) to 2.4 min (140 atoms, 6 k-points, bands at 14 k-points) on 16 vCPUs, summing to 5.3 min.", "Our DFT code, r²SCAN single point with band energies (14 atoms, 36 k-points, bands at 1 k-point): 10 s on 4 vCPUs (Intel Xeon).", "Our DFT code, HSE06 single point with band energies (14 atoms, 36 k-points, bands at 2 k-points): 34 s on 16 vCPUs (AMD EPYC).", "Our DFT code, HSE06 single point, 2 runs (6 k-points, cell with vacuum): 7.0 min (42 atoms) and 12 min (56 atoms) on 16 vCPUs (AMD EPYC).", "Our DFT code, HSE06 single point (84 atoms, 4 k-points, cell with vacuum): 93 min on 32 vCPUs (AMD EPYC).", "Together these used 66 vCPU-hours.", "These runs were for 3 cuts of its faces together."]}}